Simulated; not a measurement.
{"formula": "ZrF4·3H2O", "space_group": "P-1", "property": "effective masses", "method": {"name": "r²SCAN+rVV10 without spin–orbit coupling or phonons, as the bare bands' conductivity masses, averaged over each edge's carriers at 300 K", "program": "The DFT code and BoltzTraP2 26.3.1"}, "notes": ["A carrier's mass is the harmonic mean over directions.", "The distance to the next band is the least at one k-point, among the states within 0.1 eV of the edge.", "A density-of-states mass gives the effective density of states at 300 K, and can lie under the conductivity mass where a band isn't parabolic.", "Values are capped at 50 mₑ. A heavier mass is only rough, and the interpolation's noise can make it far too light.", "Coordinates of k are in the reciprocal axes of the conventional cell.", "The remaining notes are on the crystal's structure and ground state.", "In a crystal of molecules, the gap in r²SCAN+rVV10 was typically 35 to 45% narrower than by G₀W₀ in our tests."], "structure": {"cell": {"a": 5.794, "b": 6.538, "c": 7.552, "alpha": 75.69, "beta": 75.8, "gamma": 65.88}, "sites": [["Zr", "2i", 0.1127, 0.1511, 0.2817], ["O", "2i", 0.2247, 0.7008, 0.8815], ["O", "2i", 0.316, 0.3475, 0.3372], ["O", "2i", 0.4735, 0.076, 0.7368], ["H", "2i", 0.2003, 0.7836, 0.9827], ["H", "2i", 0.2414, 0.5442, 0.9416], ["H", "2i", 0.2593, 0.4425, 0.4338], ["H", "2i", 0.3491, 0.0674, 0.6752], ["H", "2i", 0.3848, 0.1631, 0.8382], ["H", "2i", 0.4889, 0.3351, 0.2725], ["F", "2i", 0.16, 0.5863, 0.605], ["F", "2i", 0.1618, 0.8996, 0.1504], ["F", "2i", 0.1695, 1.0039, 0.5607], ["F", "2i", 0.2488, 0.2922, 0.0234]], "relaxed_in": "r²SCAN+rVV10", "starting_structure": "a measured one from the Crystallography Open Database"}, "values": {"electron_mass_mₑ": 14, "electron_masses_by_direction_mₑ": {"at 6° from c": 7.3, "at 16° from [110]": 17, "at 7° from [1−10]": 45}, "electron_density_of_states_mass_mₑ": 11, "effective_density_of_conduction_states_at_300_K_per_cm3": 9.6e+20, "conduction_bottom_at": "zone-boundary point k = (0, 0.5, 0)", "distance_to_the_next_conduction_band_eV": 0.08, "hole_mass_mₑ": 36, "hole_masses_by_direction_mₑ": {"at 18° from [101]": 24, "at 17° from [10−1]": 29, "at 18° from the normal to the ac plane": "over 50"}, "hole_density_of_states_mass_mₑ": 18, "effective_density_of_valence_states_at_300_K_per_cm3": 1.9e+21, "valence_top_at": "zone-boundary point k = (0.5, 0.5, 0.5)", "distance_to_the_next_valence_band_eV": 0.08}, "ground_state": {"method": "r²SCAN+rVV10", "program": "dft", "energy_above_hull_meV_per_atom": 0, "magnetic_order": "none"}, "notes_on_the_results": {"notes": ["Holes, whose edge lies at the zone-boundary point k = (0.5, 0.5, 0.5): 24.2 mₑ at 18° from [101], 29.1 at 17° from [10−1] and 130 at 18° from the normal to the ac plane, with a harmonic mean of 36.1. Their density-of-states mass, with all bands and valleys, is 18.0 mₑ. At the edge's own wavevector, the next band lies 0.34 eV lower. Among the states within 0.1 eV of the edge, that vertical distance falls to about 0.08 eV."], "on_the_method": {"known_error": "We have no test on crystals of molecules or on bands as narrow as its electrons' and holes', whose masses depend strongly on the functional, and whose real carriers often hop as small polarons."}}, "run_times": {"this_property": ["r²SCAN+rVV10 single point with band energies, 4 runs (28 atoms, 48 k-points): from 9 s (bands at 106 k-points) to 21 s (bands at 320 k-points) on 16 vCPUs (AMD EPYC), summing to 63 s.", "BoltzTraP2, band interpolation and Boltzmann transport (28 atoms, 6 bands, 328 irreducible k-points): 4 s on 4 vCPUs (Intel Xeon).", "Together these used 17 vCPU-minutes."]}}